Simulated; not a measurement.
{"formula": "CrMnIr6", "space_group": "P4/mmm", "property": "Bader charges", "method": {"name": "r²SCAN, with Bader's analysis of the density", "program": "our DFT code", "known_error": "In our tests on over 100 crystals, our DFT code's and VASP's mean charges of an element differed by 0.01 e in the median, and by about 0.3 e at most, in perchlorates, where our DFT code's match a calculation with all the electrons."}, "notes": ["A Bader charge is not an oxidation state: in a salt it's usually smaller, and in an alloy it also counts how the atoms share the space.", "Our own script averages the atoms' charges, and gives any maximum of the density on a bond between two like atoms of a non-metal or metalloid to those atoms.", "Electrons between the atoms, as in an electride, count as an atom's unless the density has a maximum there.", "The values leave out spin–orbit coupling.", "The remaining notes are on the crystal's structure and ground state.", "r²SCAN puts the magnetic metals Cr, Fe and Co too low in energy beside many of their compounds, so one that has been made can seem unstable, most of all where that element is among its competing phases.", "r²SCAN can give a metal moments that are too large, or that the real one lacks, and can choose the wrong order."], "structure": {"cell": {"a": 5.388, "c": 3.808}, "sites": [["Cr", "1a", 0, 0, 0], ["Mn", "1c", 0.5, 0.5, 0], ["Ir", "2f", 0, 0.5, 0], ["Ir", "4k", 0.2477, 0.2477, 0.5]], "relaxed_in": "r²SCAN", "starting_structure": "a calculated one from the Alexandria database"}, "values": {"mean_charges_e": {"Cr": 1.15, "Mn": 1.01, "Ir": -0.36}, "mean_basin_volumes_Å3": {"Cr": 8.7, "Mn": 9.0, "Ir": 15.5}}, "ground_state": {"method": "r²SCAN", "program": "our DFT code", "energy_above_hull_meV_per_atom": 5, "magnetic_order": "ferromagnetic"}, "run_times": {"this_property": ["Our DFT code, r²SCAN single point with Bader charges (8 atoms, 784 k-points, spin-polarised): 55 s on 4 vCPUs (AMD EPYC)."]}}